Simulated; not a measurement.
{"formula": "Cu3Ta7O19", "space_group": "P6_3/m", "property": "shifts of the vibrations at Γ with pressure", "method": {"name": "harmonic modes at Γ, from force constants by perturbation theory in r²SCAN, in cells with 2% less and more volume, with the shape and atoms relaxed", "program": "The DFT code, with our own scripts for the modes and their slopes", "known_error": "In our tests on 14 insulators without moments, half of 62 measured slopes, all under 10 cm⁻¹ per GPa, were met within 0.4, and nine in ten within 1.1."}, "notes": ["A Grüneisen parameter is −d ln ν/d ln V, and a slope is that times the frequency over the bulk modulus, both at zero pressure and 0 K.", "Under 50 cm⁻¹ neither a Grüneisen parameter nor a slope counts as a value, since a small error in the forces can change them much.", "In our tests, two codes' Grüneisen parameters differed by up to 0.15 for lines above 170 cm⁻¹, and mostly by up to 0.4 for those from 90 to 150, and none under 90 was compared. For a line near 90 cm⁻¹ that pressure softens fast, they were −5.9 and −4.4.", "Polar modes are taken at their transverse frequencies.", "The values leave out spin–orbit coupling.", "The remaining notes are on the crystal's structure and ground state.", "r²SCAN binds monovalent Cu in oxides too weakly against divalent Cu and the metal, by about 0.1 eV for each Cu atom in our test against measurement. So it makes Cu₂O unstable against CuO and Cu, though the real one is stable.", "r²SCAN puts Cu's and Ag's filled d levels too high, so such a compound's gap is typically 0.8 to 1.5 eV too narrow, and can close."], "caution": "Some of these results are doubtful; see the notes after them.", "values": {"highest_mode_slope_cm-1_per_GPa": 4.8, "highest_mode_gruneisen_parameter": 1.04, "least_gruneisen_parameter_of_modes_from_50_cm-1": -1.87, "modes": [{"frequency_cm-1": 13, "symmetry": "Au", "allowed_in": "infrared", "gruneisen_parameter": null, "slope_cm-1_per_GPa": null, "kinetic_energy_and_motion": "Cu 98%"}, {"frequency_cm-1": 14, "symmetry": "Bu", "allowed_in": "neither Raman nor infrared", "gruneisen_parameter": null, "slope_cm-1_per_GPa": null, "kinetic_energy_and_motion": "Cu 98%"}, {"frequency_cm-1": 38, "symmetry": "E2u", "allowed_in": "neither Raman nor infrared", "gruneisen_parameter": null, "slope_cm-1_per_GPa": null, "kinetic_energy_and_motion": "Ta 81%"}, {"frequency_cm-1": 44, "symmetry": "E2g", "allowed_in": "Raman", "gruneisen_parameter": null, "slope_cm-1_per_GPa": null, "kinetic_energy_and_motion": "Ta 87%"}, {"frequency_cm-1": 49, "symmetry": "E2u", "allowed_in": "neither Raman nor infrared", "gruneisen_parameter": null, "slope_cm-1_per_GPa": null, "kinetic_energy_and_motion": "Ta 73%, Cu 20%"}, {"frequency_cm-1": 55, "symmetry": "E1g", "allowed_in": "Raman", "gruneisen_parameter": -0.4, "slope_cm-1_per_GPa": -0.1, "kinetic_energy_and_motion": "Ta 93%"}, {"frequency_cm-1": 65, "symmetry": "E1u", "allowed_in": "infrared", "gruneisen_parameter": -1.8, "slope_cm-1_per_GPa": -0.5, "kinetic_energy_and_motion": "Cu 88%"}, {"frequency_cm-1": 68, "symmetry": "E2u", "allowed_in": "neither Raman nor infrared", "gruneisen_parameter": -1.3, "slope_cm-1_per_GPa": -0.4, "kinetic_energy_and_motion": "Cu 78%, Ta 20%"}, {"frequency_cm-1": 79, "symmetry": "Au", "allowed_in": "infrared", "gruneisen_parameter": 2.4, "slope_cm-1_per_GPa": 0.9, "kinetic_energy_and_motion": "Ta 45%, Cu 35%, O 20%"}, {"frequency_cm-1": 79, "symmetry": "E1u", "allowed_in": "infrared", "gruneisen_parameter": -0.7, "slope_cm-1_per_GPa": -0.2, "kinetic_energy_and_motion": "Ta 52%, Cu 41%"}, {"frequency_cm-1": 98, "symmetry": "Bu", "allowed_in": "neither Raman nor infrared", "gruneisen_parameter": -0.1, "slope_cm-1_per_GPa": -0.1, "kinetic_energy_and_motion": "Cu 93%"}, {"frequency_cm-1": 98, "symmetry": "E2u", "allowed_in": "neither Raman nor infrared", "gruneisen_parameter": 0.1, "slope_cm-1_per_GPa": 0.1, "kinetic_energy_and_motion": "Cu 47%, Ta 45%"}, {"frequency_cm-1": 98, "symmetry": "Bg", "allowed_in": "neither Raman nor infrared", "gruneisen_parameter": 1.6, "slope_cm-1_per_GPa": 0.7, "kinetic_energy_and_motion": "Ta 80%, O 20%"}, {"frequency_cm-1": 108, "symmetry": "Au", "allowed_in": "infrared", "gruneisen_parameter": 0.0, "slope_cm-1_per_GPa": 0.0, "kinetic_energy_and_motion": "Cu 89%"}, {"frequency_cm-1": 113, "symmetry": "E1u", "allowed_in": "infrared", "gruneisen_parameter": 0.3, "slope_cm-1_per_GPa": 0.2, "kinetic_energy_and_motion": "Cu 76%, Ta 19%"}, {"frequency_cm-1": 114, "symmetry": "E2u", "allowed_in": "neither Raman nor infrared", "gruneisen_parameter": 0.1, "slope_cm-1_per_GPa": 0.1, "kinetic_energy_and_motion": "Cu 73%, Ta 20%"}, {"frequency_cm-1": 116, "symmetry": "Bu", "allowed_in": "neither Raman nor infrared", "gruneisen_parameter": -1.3, "slope_cm-1_per_GPa": -0.7, "kinetic_energy_and_motion": "Ta 54%, O 25%, Cu 21%"}, {"frequency_cm-1": 120, "symmetry": "E1g", "allowed_in": "Raman", "gruneisen_parameter": 1.6, "slope_cm-1_per_GPa": 0.9, "kinetic_energy_and_motion": "Ta 97%"}, {"frequency_cm-1": 131, "symmetry": "Bu", "allowed_in": "neither Raman nor infrared", "gruneisen_parameter": -0.4, "slope_cm-1_per_GPa": -0.2, "kinetic_energy_and_motion": "Ta 44%, O 36%, Cu 20%"}, {"frequency_cm-1": 147, "symmetry": "Au", "allowed_in": "infrared", "gruneisen_parameter": 1.8, "slope_cm-1_per_GPa": 1.2, "kinetic_energy_and_motion": "Ta 91%"}, {"frequency_cm-1": 147, "symmetry": "Ag", "allowed_in": "Raman", "gruneisen_parameter": 1.2, "slope_cm-1_per_GPa": 0.8, "kinetic_energy_and_motion": "Ta 70%, O 30%"}, {"frequency_cm-1": 151, "symmetry": "Bg", "allowed_in": "neither Raman nor infrared", "gruneisen_parameter": 1.4, "slope_cm-1_per_GPa": 1.0, "kinetic_energy_and_motion": "Ta 91%"}, {"frequency_cm-1": 152, "symmetry": "Bu", "allowed_in": "neither Raman nor infrared", "gruneisen_parameter": 1.5, "slope_cm-1_per_GPa": 1.1, "kinetic_energy_and_motion": "Ta 78%, O 16%"}, {"frequency_cm-1": 154, "symmetry": "E1u", "allowed_in": "infrared", "gruneisen_parameter": 1.1, "slope_cm-1_per_GPa": 0.8, "kinetic_energy_and_motion": "O 49%, Ta 46%"}, {"frequency_cm-1": 154, "symmetry": "E2g", "allowed_in": "Raman", "gruneisen_parameter": 2.6, "slope_cm-1_per_GPa": 1.9, "kinetic_energy_and_motion": "O 54%, Ta 46%"}, {"frequency_cm-1": 163, "symmetry": "Ag", "allowed_in": "Raman", "gruneisen_parameter": 0.2, "slope_cm-1_per_GPa": 0.1, "kinetic_energy_and_motion": "Ta 54%, O 46%"}, {"frequency_cm-1": 165, "symmetry": "E1g", "allowed_in": "Raman", "gruneisen_parameter": 3.6, "slope_cm-1_per_GPa": 2.8, "kinetic_energy_and_motion": "Ta 63%, O 37%"}, {"frequency_cm-1": 165, "symmetry": "E2u", "allowed_in": "neither Raman nor infrared", "gruneisen_parameter": 3.3, "slope_cm-1_per_GPa": 2.5, "kinetic_energy_and_motion": "Ta 59%, O 37%"}, {"frequency_cm-1": 165, "symmetry": "E1u", "allowed_in": "infrared", "gruneisen_parameter": 1.4, "slope_cm-1_per_GPa": 1.1, "kinetic_energy_and_motion": "Ta 48%, O 36%, Cu 16%"}, {"frequency_cm-1": 174, "symmetry": "E2g", "allowed_in": "Raman", "gruneisen_parameter": 0.26, "slope_cm-1_per_GPa": 0.2, "kinetic_energy_and_motion": "O 72%, Ta 28%"}, {"frequency_cm-1": 184, "symmetry": "Ag", "allowed_in": "Raman", "gruneisen_parameter": -1.87, "slope_cm-1_per_GPa": -1.6, "kinetic_energy_and_motion": "O 92%"}, {"frequency_cm-1": 187, "symmetry": "E1u", "allowed_in": "infrared", "gruneisen_parameter": -0.08, "slope_cm-1_per_GPa": -0.1, "kinetic_energy_and_motion": "O 63%, Ta 20%, Cu 17%"}, {"frequency_cm-1": 188, "symmetry": "Bg", "allowed_in": "neither Raman nor infrared", "gruneisen_parameter": -1.78, "slope_cm-1_per_GPa": -1.6, "kinetic_energy_and_motion": "O 90%"}, {"frequency_cm-1": 189, "symmetry": "Bu", "allowed_in": "neither Raman nor infrared", "gruneisen_parameter": -0.84, "slope_cm-1_per_GPa": -0.7, "kinetic_energy_and_motion": "O 71%, Ta 27%"}, {"frequency_cm-1": 197, "symmetry": "Bu", "allowed_in": "neither Raman nor infrared", "gruneisen_parameter": 0.99, "slope_cm-1_per_GPa": 0.9, "kinetic_energy_and_motion": "O 57%, Ta 34%"}, {"frequency_cm-1": 201, "symmetry": "Ag", "allowed_in": "Raman", "gruneisen_parameter": -1.05, "slope_cm-1_per_GPa": -1.0, "kinetic_energy_and_motion": "O 68%, Ta 32%"}, {"frequency_cm-1": 202, "symmetry": "Au", "allowed_in": "infrared", "gruneisen_parameter": 0.06, "slope_cm-1_per_GPa": 0.1, "kinetic_energy_and_motion": "O 53%, Ta 35%"}, {"frequency_cm-1": 213, "symmetry": "E2u", "allowed_in": "neither Raman nor infrared", "gruneisen_parameter": 0.38, "slope_cm-1_per_GPa": 0.4, "kinetic_energy_and_motion": "O 57%, Ta 25%, Cu 18%"}, {"frequency_cm-1": 223, "symmetry": "Au", "allowed_in": "infrared", "gruneisen_parameter": 0.69, "slope_cm-1_per_GPa": 0.7, "kinetic_energy_and_motion": "Ta 46%, O 40%"}, {"frequency_cm-1": 225, "symmetry": "E2g", "allowed_in": "Raman", "gruneisen_parameter": -0.5, "slope_cm-1_per_GPa": -0.5, "kinetic_energy_and_motion": "Ta 52%, O 48%"}, {"frequency_cm-1": 230, "symmetry": "Ag", "allowed_in": "Raman", "gruneisen_parameter": 0.41, "slope_cm-1_per_GPa": 0.4, "kinetic_energy_and_motion": "Ta 61%, O 39%"}, {"frequency_cm-1": 232, "symmetry": "Au", "allowed_in": "infrared", "gruneisen_parameter": 1.22, "slope_cm-1_per_GPa": 1.3, "kinetic_energy_and_motion": "Ta 53%, O 43%"}, {"frequency_cm-1": 236, "symmetry": "Bu", "allowed_in": "neither Raman nor infrared", "gruneisen_parameter": -0.09, "slope_cm-1_per_GPa": -0.1, "kinetic_energy_and_motion": "Ta 55%, O 32%"}, {"frequency_cm-1": 237, "symmetry": "E1g", "allowed_in": "Raman", "gruneisen_parameter": -0.39, "slope_cm-1_per_GPa": -0.4, "kinetic_energy_and_motion": "O 97%"}, {"frequency_cm-1": 239, "symmetry": "Bg", "allowed_in": "neither Raman nor infrared", "gruneisen_parameter": 0.85, "slope_cm-1_per_GPa": 0.9, "kinetic_energy_and_motion": "Ta 82%, O 18%"}, {"frequency_cm-1": 242, "symmetry": "E1u", "allowed_in": "infrared", "gruneisen_parameter": 0.51, "slope_cm-1_per_GPa": 0.6, "kinetic_energy_and_motion": "O 64%, Ta 26%"}, {"frequency_cm-1": 245, "symmetry": "E2u", "allowed_in": "neither Raman nor infrared", "gruneisen_parameter": 0.32, "slope_cm-1_per_GPa": 0.4, "kinetic_energy_and_motion": "O 47%, Ta 29%, Cu 24%"}, {"frequency_cm-1": 257, "symmetry": "Bu", "allowed_in": "neither Raman nor infrared", "gruneisen_parameter": 0.31, "slope_cm-1_per_GPa": 0.4, "kinetic_energy_and_motion": "O 56%, Ta 26%, Cu 17%"}, {"frequency_cm-1": 258, "symmetry": "E1u", "allowed_in": "infrared", "gruneisen_parameter": 0.63, "slope_cm-1_per_GPa": 0.8, "kinetic_energy_and_motion": "Ta 48%, O 45%"}, {"frequency_cm-1": 260, "symmetry": "E2g", "allowed_in": "Raman", "gruneisen_parameter": 1.42, "slope_cm-1_per_GPa": 1.7, "kinetic_energy_and_motion": "Ta 52%, O 48%"}, {"frequency_cm-1": 268, "symmetry": "Au", "allowed_in": "infrared", "gruneisen_parameter": 2.47, "slope_cm-1_per_GPa": 3.1, "kinetic_energy_and_motion": "O 60%, Ta 34%"}, {"frequency_cm-1": 284, "symmetry": "E2u", "allowed_in": "neither Raman nor infrared", "gruneisen_parameter": 1.49, "slope_cm-1_per_GPa": 2.0, "kinetic_energy_and_motion": "O 73%, Ta 26%"}, {"frequency_cm-1": 285, "symmetry": "E1g", "allowed_in": "Raman", "gruneisen_parameter": 1.66, "slope_cm-1_per_GPa": 2.2, "kinetic_energy_and_motion": "O 70%, Ta 30%"}, {"frequency_cm-1": 291, "symmetry": "Bg", "allowed_in": "neither Raman nor infrared", "gruneisen_parameter": -0.79, "slope_cm-1_per_GPa": -1.1, "kinetic_energy_and_motion": "O 93%"}, {"frequency_cm-1": 296, "symmetry": "Ag", "allowed_in": "Raman", "gruneisen_parameter": 2.22, "slope_cm-1_per_GPa": 3.0, "kinetic_energy_and_motion": "O 62%, Ta 38%"}, {"frequency_cm-1": 297, "symmetry": "Au", "allowed_in": "infrared", "gruneisen_parameter": -0.52, "slope_cm-1_per_GPa": -0.7, "kinetic_energy_and_motion": "O 85%"}, {"frequency_cm-1": 299, "symmetry": "Bu", "allowed_in": "neither Raman nor infrared", "gruneisen_parameter": 1.81, "slope_cm-1_per_GPa": 2.5, "kinetic_energy_and_motion": "O 66%, Ta 32%"}, {"frequency_cm-1": 300, "symmetry": "E1u", "allowed_in": "infrared", "gruneisen_parameter": 0.27, "slope_cm-1_per_GPa": 0.4, "kinetic_energy_and_motion": "O 67%, Ta 28%"}, {"frequency_cm-1": 302, "symmetry": "E2g", "allowed_in": "Raman", "gruneisen_parameter": 0.22, "slope_cm-1_per_GPa": 0.3, "kinetic_energy_and_motion": "O 95%"}, {"frequency_cm-1": 307, "symmetry": "E2u", "allowed_in": "neither Raman nor infrared", "gruneisen_parameter": 0.53, "slope_cm-1_per_GPa": 0.8, "kinetic_energy_and_motion": "O 84%"}, {"frequency_cm-1": 309, "symmetry": "E1u", "allowed_in": "infrared", "gruneisen_parameter": 1.08, "slope_cm-1_per_GPa": 1.5, "kinetic_energy_and_motion": "O 82%, Ta 18%"}, {"frequency_cm-1": 312, "symmetry": "E1g", "allowed_in": "Raman", "gruneisen_parameter": 0.42, "slope_cm-1_per_GPa": 0.6, "kinetic_energy_and_motion": "O 92%"}, {"frequency_cm-1": 312, "symmetry": "E2g", "allowed_in": "Raman", "gruneisen_parameter": 0.68, "slope_cm-1_per_GPa": 1.0, "kinetic_energy_and_motion": "O 82%, Ta 18%"}, {"frequency_cm-1": 332, "symmetry": "Bg", "allowed_in": "neither Raman nor infrared", "gruneisen_parameter": 1.26, "slope_cm-1_per_GPa": 1.9, "kinetic_energy_and_motion": "O 95%"}, {"frequency_cm-1": 341, "symmetry": "Ag", "allowed_in": "Raman", "gruneisen_parameter": 0.21, "slope_cm-1_per_GPa": 0.3, "kinetic_energy_and_motion": "O 96%"}, {"frequency_cm-1": 344, "symmetry": "Au", "allowed_in": "infrared", "gruneisen_parameter": 1.14, "slope_cm-1_per_GPa": 1.8, "kinetic_energy_and_motion": "O 91%"}, {"frequency_cm-1": 345, "symmetry": "Bu", "allowed_in": "neither Raman nor infrared", "gruneisen_parameter": 0.23, "slope_cm-1_per_GPa": 0.4, "kinetic_energy_and_motion": "O 95%"}, {"frequency_cm-1": 352, "symmetry": "E2g", "allowed_in": "Raman", "gruneisen_parameter": 0.87, "slope_cm-1_per_GPa": 1.4, "kinetic_energy_and_motion": "O 92%"}, {"frequency_cm-1": 356, "symmetry": "E1u", "allowed_in": "infrared", "gruneisen_parameter": 0.82, "slope_cm-1_per_GPa": 1.4, "kinetic_energy_and_motion": "O 91%"}, {"frequency_cm-1": 397, "symmetry": "Ag", "allowed_in": "Raman", "gruneisen_parameter": 0.41, "slope_cm-1_per_GPa": 0.8, "kinetic_energy_and_motion": "O 98%"}, {"frequency_cm-1": 400, "symmetry": "Bu", "allowed_in": "neither Raman nor infrared", "gruneisen_parameter": 0.33, "slope_cm-1_per_GPa": 0.6, "kinetic_energy_and_motion": "O 95%"}, {"frequency_cm-1": 402, "symmetry": "Bg", "allowed_in": "neither Raman nor infrared", "gruneisen_parameter": 0.64, "slope_cm-1_per_GPa": 1.2, "kinetic_energy_and_motion": "O 86%"}, {"frequency_cm-1": 422, "symmetry": "Ag", "allowed_in": "Raman", "gruneisen_parameter": 0.53, "slope_cm-1_per_GPa": 1.0, "kinetic_energy_and_motion": "O 75%, Ta 25%"}, {"frequency_cm-1": 423, "symmetry": "Bu", "allowed_in": "neither Raman nor infrared", "gruneisen_parameter": 0.69, "slope_cm-1_per_GPa": 1.4, "kinetic_energy_and_motion": "O 73%, Ta 26%"}, {"frequency_cm-1": 460, "symmetry": "Au", "allowed_in": "infrared", "gruneisen_parameter": 0.44, "slope_cm-1_per_GPa": 0.9, "kinetic_energy_and_motion": "O 95%"}, {"frequency_cm-1": 460, "symmetry": "Bg", "allowed_in": "neither Raman nor infrared", "gruneisen_parameter": 0.43, "slope_cm-1_per_GPa": 0.9, "kinetic_energy_and_motion": "O 95%"}, {"frequency_cm-1": 468, "symmetry": "Bu", "allowed_in": "neither Raman nor infrared", "gruneisen_parameter": 0.48, "slope_cm-1_per_GPa": 1.0, "kinetic_energy_and_motion": "O 95%"}, {"frequency_cm-1": 468, "symmetry": "Ag", "allowed_in": "Raman", "gruneisen_parameter": 0.47, "slope_cm-1_per_GPa": 1.0, "kinetic_energy_and_motion": "O 95%"}, {"frequency_cm-1": 470, "symmetry": "E2u", "allowed_in": "neither Raman nor infrared", "gruneisen_parameter": 2.92, "slope_cm-1_per_GPa": 6.4, "kinetic_energy_and_motion": "O 97%; stretches Ta–O"}, {"frequency_cm-1": 471, "symmetry": "E1g", "allowed_in": "Raman", "gruneisen_parameter": 2.89, "slope_cm-1_per_GPa": 6.3, "kinetic_energy_and_motion": "O 97%; stretches Ta–O"}, {"frequency_cm-1": 483, "symmetry": "E1u", "allowed_in": "infrared", "gruneisen_parameter": 2.72, "slope_cm-1_per_GPa": 6.1, "kinetic_energy_and_motion": "O 97%; stretches Ta–O"}, {"frequency_cm-1": 483, "symmetry": "E2g", "allowed_in": "Raman", "gruneisen_parameter": 2.7, "slope_cm-1_per_GPa": 6.1, "kinetic_energy_and_motion": "O 98%; stretches Ta–O"}, {"frequency_cm-1": 492, "symmetry": "E2u", "allowed_in": "neither Raman nor infrared", "gruneisen_parameter": 2.55, "slope_cm-1_per_GPa": 5.8, "kinetic_energy_and_motion": "O 95%; stretches Ta–O"}, {"frequency_cm-1": 497, "symmetry": "Au", "allowed_in": "infrared", "gruneisen_parameter": 2.17, "slope_cm-1_per_GPa": 5.0, "kinetic_energy_and_motion": "O 95%; stretches Ta–O"}, {"frequency_cm-1": 508, "symmetry": "E1g", "allowed_in": "Raman", "gruneisen_parameter": 1.99, "slope_cm-1_per_GPa": 4.7, "kinetic_energy_and_motion": "O 99%; stretches Ta–O"}, {"frequency_cm-1": 516, "symmetry": "E1u", "allowed_in": "infrared", "gruneisen_parameter": 2.05, "slope_cm-1_per_GPa": 4.9, "kinetic_energy_and_motion": "O 89%; stretches Ta–O"}, {"frequency_cm-1": 519, "symmetry": "E2g", "allowed_in": "Raman", "gruneisen_parameter": 1.49, "slope_cm-1_per_GPa": 3.6, "kinetic_energy_and_motion": "O 100%; stretches Cu–O"}, {"frequency_cm-1": 536, "symmetry": "E1g", "allowed_in": "Raman", "gruneisen_parameter": 2.15, "slope_cm-1_per_GPa": 5.3, "kinetic_energy_and_motion": "O 100%; stretches Ta–O"}, {"frequency_cm-1": 560, "symmetry": "E2u", "allowed_in": "neither Raman nor infrared", "gruneisen_parameter": 1.86, "slope_cm-1_per_GPa": 4.8, "kinetic_energy_and_motion": "O 82%, Cu 18%; stretches Cu–O"}, {"frequency_cm-1": 568, "symmetry": "E2g", "allowed_in": "Raman", "gruneisen_parameter": 2.31, "slope_cm-1_per_GPa": 6.1, "kinetic_energy_and_motion": "O 100%; stretches Ta–O"}, {"frequency_cm-1": 577, "symmetry": "Bu", "allowed_in": "neither Raman nor infrared", "gruneisen_parameter": 1.56, "slope_cm-1_per_GPa": 4.2, "kinetic_energy_and_motion": "O 86%; stretches Cu–O"}, {"frequency_cm-1": 577, "symmetry": "Au", "allowed_in": "infrared", "gruneisen_parameter": 1.52, "slope_cm-1_per_GPa": 4.1, "kinetic_energy_and_motion": "O 85%; stretches Cu–O"}, {"frequency_cm-1": 579, "symmetry": "E1u", "allowed_in": "infrared", "gruneisen_parameter": 2.02, "slope_cm-1_per_GPa": 5.4, "kinetic_energy_and_motion": "O 88%; stretches Ta–O and Cu–O"}, {"frequency_cm-1": 595, "symmetry": "Bg", "allowed_in": "neither Raman nor infrared", "gruneisen_parameter": 1.39, "slope_cm-1_per_GPa": 3.8, "kinetic_energy_and_motion": "O 99%; stretches Cu–O and Ta–O"}, {"frequency_cm-1": 597, "symmetry": "Ag", "allowed_in": "Raman", "gruneisen_parameter": 1.3, "slope_cm-1_per_GPa": 3.6, "kinetic_energy_and_motion": "O 99%; stretches Cu–O and Ta–O"}, {"frequency_cm-1": 620, "symmetry": "Au", "allowed_in": "infrared", "gruneisen_parameter": 1.84, "slope_cm-1_per_GPa": 5.3, "kinetic_energy_and_motion": "O 99%; stretches Ta–O"}, {"frequency_cm-1": 621, "symmetry": "Bu", "allowed_in": "neither Raman nor infrared", "gruneisen_parameter": 1.84, "slope_cm-1_per_GPa": 5.3, "kinetic_energy_and_motion": "O 100%; stretches Ta–O"}, {"frequency_cm-1": 621, "symmetry": "Bg", "allowed_in": "neither Raman nor infrared", "gruneisen_parameter": 1.71, "slope_cm-1_per_GPa": 4.9, "kinetic_energy_and_motion": "O 100%; stretches Ta–O"}, {"frequency_cm-1": 626, "symmetry": "Ag", "allowed_in": "Raman", "gruneisen_parameter": 1.73, "slope_cm-1_per_GPa": 5.0, "kinetic_energy_and_motion": "O 100%; stretches Ta–O"}, {"frequency_cm-1": 660, "symmetry": "E2u", "allowed_in": "neither Raman nor infrared", "gruneisen_parameter": 1.83, "slope_cm-1_per_GPa": 5.6, "kinetic_energy_and_motion": "O 99%; stretches Ta–O"}, {"frequency_cm-1": 660, "symmetry": "E1g", "allowed_in": "Raman", "gruneisen_parameter": 1.82, "slope_cm-1_per_GPa": 5.6, "kinetic_energy_and_motion": "O 99%; stretches Ta–O"}, {"frequency_cm-1": 685, "symmetry": "E1u", "allowed_in": "infrared", "gruneisen_parameter": 1.63, "slope_cm-1_per_GPa": 5.2, "kinetic_energy_and_motion": "O 99%; stretches Ta–O"}, {"frequency_cm-1": 686, "symmetry": "E2g", "allowed_in": "Raman", "gruneisen_parameter": 1.64, "slope_cm-1_per_GPa": 5.2, "kinetic_energy_and_motion": "O 99%; stretches Ta–O"}, {"frequency_cm-1": 692, "symmetry": "Bu", "allowed_in": "neither Raman nor infrared", "gruneisen_parameter": 1.77, "slope_cm-1_per_GPa": 5.7, "kinetic_energy_and_motion": "O 92%; stretches Ta–O"}, {"frequency_cm-1": 707, "symmetry": "E2u", "allowed_in": "neither Raman nor infrared", "gruneisen_parameter": 1.8, "slope_cm-1_per_GPa": 5.9, "kinetic_energy_and_motion": "O 99%; stretches Ta–O"}, {"frequency_cm-1": 707, "symmetry": "E1g", "allowed_in": "Raman", "gruneisen_parameter": 1.81, "slope_cm-1_per_GPa": 5.9, "kinetic_energy_and_motion": "O 99%; stretches Ta–O"}, {"frequency_cm-1": 774, "symmetry": "Bg", "allowed_in": "neither Raman nor infrared", "gruneisen_parameter": 1.57, "slope_cm-1_per_GPa": 5.7, "kinetic_energy_and_motion": "O 98%; stretches Ta–O"}, {"frequency_cm-1": 775, "symmetry": "Ag", "allowed_in": "Raman", "gruneisen_parameter": 1.57, "slope_cm-1_per_GPa": 5.7, "kinetic_energy_and_motion": "O 98%; stretches Ta–O"}, {"frequency_cm-1": 877, "symmetry": "E1u", "allowed_in": "infrared", "gruneisen_parameter": 1.11, "slope_cm-1_per_GPa": 4.5, "kinetic_energy_and_motion": "O 100%; stretches Ta–O"}, {"frequency_cm-1": 877, "symmetry": "E2g", "allowed_in": "Raman", "gruneisen_parameter": 1.11, "slope_cm-1_per_GPa": 4.5, "kinetic_energy_and_motion": "O 100%; stretches Ta–O"}, {"frequency_cm-1": 917, "symmetry": "E2u", "allowed_in": "neither Raman nor infrared", "gruneisen_parameter": 1.06, "slope_cm-1_per_GPa": 4.5, "kinetic_energy_and_motion": "O 100%; stretches Ta–O"}, {"frequency_cm-1": 917, "symmetry": "E1g", "allowed_in": "Raman", "gruneisen_parameter": 1.06, "slope_cm-1_per_GPa": 4.5, "kinetic_energy_and_motion": "O 100%; stretches Ta–O"}, {"frequency_cm-1": 921, "symmetry": "Au", "allowed_in": "infrared", "gruneisen_parameter": 1.18, "slope_cm-1_per_GPa": 5.0, "kinetic_energy_and_motion": "O 98%; stretches Ta–O"}, {"frequency_cm-1": 997, "symmetry": "Bg", "allowed_in": "neither Raman nor infrared", "gruneisen_parameter": 1.04, "slope_cm-1_per_GPa": 4.8, "kinetic_energy_and_motion": "O 96%; stretches Ta–O"}], "bulk_modulus_GPa": 215, "percent_change_of_axes_for_1_percent_of_volume": {"a": 0.35, "c": 0.29}}, "structure": {"cell": {"a": 6.229, "c": 20.213}, "sites": [["Cu", "6g", 0.5, 0, 0], ["Ta", "2b", 0, 0, 0], ["Ta", "12i", 0.0295, 0.3354, 0.1566], ["O", "4e", 0, 0, 0.1623], ["O", "4f", "1/3", "2/3", 0.1376], ["O", "6h", 0.0749, 0.362, 0.25], ["O", "12i", 0.029, 0.2773, 0.0563], ["O", "12i", 0.0855, 0.4196, 0.6543]], "relaxed_in": "r²SCAN", "starting_structure": "a calculated one from the Materials Project"}, "ground_state": {"method": "r²SCAN", "program": "dft", "energy_above_hull_meV_per_atom": 20, "magnetic_order": "none"}, "notes_on_the_results": {"notes": ["The lowest frequency is too near zero to tell whether the crystal would distort, since for such a vibration a real one under 20 cm⁻¹ can't be told from an imaginary one.", "Its harmonic spectrum, by frozen waves, has a mode of 27i cm⁻¹ at K, so the crystal may distort at 0 K, and all of this is for the undistorted structure."]}, "run_times": {"this_property": ["r²SCAN relaxation in a fixed cell, 5 runs (58 atoms, 72 k-points): from 29 s (2 steps) to 82 s (5 steps) on 16 vCPUs (AMD EPYC), summing to 4.7 min.", "r²SCAN DFPT Γ-point phonons with their ground state, 3 runs (58 atoms, 50 k-points): 10 to 15 min each on 16 vCPUs (Intel Xeon), summing to 39 min.", "Together these used 12 vCPU-hours."]}}